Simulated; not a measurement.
{"material": "amorphous Al₇₁Si₁₅Ca₁₄ oxide", "nominal_atomic_percent": {"Al": 28.34, "Ca": 5.59, "O": 60.08, "Si": 5.99}, "how_its_cells_were_made": "The learned potential PET-MAD-S 1.6 cooled 6 melts of about 99 atoms (starting temperature 3200 to 3700 K) at 70 to 81 K/ps, with its pressure corrected to DFT's, to 45% of their starting temperature, and then to 300 K in a few ps. VASP, in r²SCAN+rVV10 without spin, then relaxed each glass's atoms and volume at 0 K. Springs kept the hot anions from pairing. So fast a quench leaves more disorder than a real glass has, and the composition may really crystallise or unmix.", "cells": 6, "density": {"method": "The volume that VASP's r²SCAN+rVV10 gave after the learned potential's quench.", "known_error": "It was 4% from the measured density (root mean square) in 45 oxide glasses and dense films.", "g_per_cm3": 2.94}, "thermal_conductivity": {"method": "Calculated by the harmonic theory of Allen and Feldman, in r²SCAN+rVV10 without spin, by our plane-wave PAW DFT code. That relaxed each cell's atoms again at its volume, to 0.003 eV/Å, and found its force constants by perturbation theory, at 500 eV and Γ. They were interpolated to 4×4×4 wavevectors, with the long-ranged forces of the Born charges. A mode's diffusivity sums its couplings to the others by the heat flux, and we gave that sum's delta function a Gaussian's standard deviation of 1.4 to 1.5 meV, which is four spacings of the lower half of the modes. The modes have Bose–Einstein statistics, and the structure is frozen at every temperature. Anharmonicity, the long free paths of sound waves, any electrons' heat and a film's interfaces are left out.", "known_error": "It usually reads low, and it failed its check on films. For about 55 bulk oxide glasses at room temperature, it gave a median 0.8 of the measured value, and 0.65 to 1.1 for eight in ten. About a quarter of those were measured as diffusivities, which we multiplied by our own heat capacities. For 19 oxide and nitride films the median was 0.8 too, but that range was 0.5 to 1.6, and it predicted the changes between one laboratory's films no better than assuming none. In–Zn and In–Ga–Zn oxides read 0.45 to 0.75, and no oxide of Hf or Zr could be checked. Other temperatures are nearly unchecked, and the cold values can be much lower still, as Si₃N₄'s was at 100 K.", "numerical_tests": "In tests on three to fourteen oxide cells each, other k-points, a higher cutoff or HSE06 moved the value at 300 K by under 2%. Twice the atoms moved Al₂O₃'s by 2%, and SiO₂'s by −1 ± 8%. VASP's force constants, with our own sum, agreed within 3% in two cells.", "at_300_k_w_per_m_k": 1.18, "its_standard_error_over_the_cells": 0.03, "by_cell_at_300_k_w_per_m_k": {"1": 1.27, "2": 1.23, "3": 1.1, "4": 1.21, "5": 1.12, "6": 1.18}, "thermal_diffusivity_at_300_k_mm2_per_s": 0.525, "by_temperature_w_per_m_k": {"100 K": 0.509, "150 K": 0.764, "200 K": 0.951, "250 K": 1.09, "300 K": 1.18, "400 K": 1.31, "500 K": 1.39, "600 K": 1.43}}, "minimum_thermal_conductivity": {"method": "Cahill and Pohl's formula, for comparison, with the speeds of sound from Voigt's averages of VASP's r²SCAN+rVV10 elastic constants. For those a learned potential proposed how the ions follow a strain.", "known_error": "For about 75 oxides and nitrides, the value at 300 K was a median 1.0 times the measured one, and 0.7 to 1.6 for eight in ten. Such cells' Young's moduli average about a fifth under the measured ones, so the speeds are probably a tenth low.", "longitudinal_and_transverse_speeds_km_per_s": [6.75, 3.79], "at_300_k_w_per_m_k": 1.2, "at_high_temperature_w_per_m_k": 1.5}, "thermodynamics": {"method": "Our harmonic sums over the same r²SCAN+rVV10 modes of our DFT code, at constant volume.", "known_error": "They weren't checked against measurements. They leave out anharmonicity, expansion, the glass transition and the configurational entropy.", "heat_capacity_j_per_g_k": {"100 K": 0.249, "150 K": 0.414, "200 K": 0.556, "250 K": 0.673, "300 K": 0.766, "400 K": 0.896, "500 K": 0.978, "600 K": 1.03}, "vibrational_entropy_at_300_k_j_per_k_and_mole_of_atoms": 14.4, "zero_point_energy_mev_per_atom": 90.0}, "vibrations": {"method": "Our sums over the same harmonic r²SCAN+rVV10 modes and Allen–Feldman diffusivities of our DFT code, with the cells pooled. A participation ratio is 1 where all atoms share a mode's energy equally.", "known_error": "They weren't checked against measurements. In four cells of various glasses, VASP's wavenumbers agreed within about 5 cm⁻¹ (root mean square). So small a cell describes the lowest band poorly, and overstates a localised mode's participation ratio.", "columns": ["per cent of the modes", "their mean diffusivity in mm²/s", "per cent of the conductivity at 300 K", "their mean participation ratio at Γ", "per cent of the infrared intensity at Γ, by the Born charges of every cell"], "by_wavenumber_per_cm": {"0 to 100": [3.9, 1.009, 11.3, 0.28, 0.7], "100 to 200": [12.6, 0.69, 24.2, 0.42, 2.7], "200 to 300": [14.7, 0.61, 23.3, 0.48, 4.8], "300 to 400": [14.2, 0.533, 17.6, 0.49, 8.1], "400 to 500": [11.5, 0.424, 9.9, 0.45, 10.0], "500 to 600": [9.5, 0.339, 5.5, 0.39, 10.3], "600 to 700": [9.6, 0.293, 3.9, 0.35, 15.6], "700 to 800": [8.4, 0.238, 2.2, 0.26, 18.0], "800 to 900": [6.6, 0.19, 1.1, 0.16, 12.4], "900 to 1000": [5.5, 0.184, 0.7, 0.13, 9.5], "1000 to 1100": [2.7, 0.161, 0.2, 0.08, 5.9], "1100 to 1200": [0.9, 0.112, 0.0, 0.05, 2.0]}}, "dielectric_response": {"method": "Perturbation theory in r²SCAN+rVV10 by our DFT code, on a shifted 2×2×2 mesh, with the ions' part from the harmonic modes at Γ. One soft mode can dominate that part in a cell, so these are medians over every cell.", "known_error": "These weren't themselves checked against measurements. In 356 oxide cells both constants were a median 2% above those of a method in VASP, whose static constant erred by about 25% against measured oxides. That one was 1.6 to 1.8 times too high for five of nine films with much La or Zr, and only 0.4 to 0.6 of the four highest measured constants, those of Nb₂O₅, SrTa₂O₆, LaLuO₃ and a bismuth borate.", "electronic_dielectric_constant": 2.72, "static_dielectric_constant": 8.56, "mean_born_charges_e": {"Al": 2.7, "Ca": 2.37, "O": -1.8, "Si": 3.09}}, "run_times": ["r²SCAN+rVV10 relaxation, perturbation theory with a field and Allen–Feldman sums in our DFT code, 6 runs (98 to 100 atoms): 359 to 424 s each on 16 vCPUs (AMD EPYC)."]}